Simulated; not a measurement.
{"formula": "LaSn2Ge", "space_group": "P4/mmm", "property": "Bader charges", "method": {"name": "r²SCAN, with Bader's analysis of the density", "program": "our DFT code", "known_error": "In our tests on over 100 crystals, our DFT code's and VASP's mean charges of an element differed by 0.01 e in the median, and by about 0.3 e at most, in perchlorates, where our DFT code's match a calculation with all the electrons."}, "notes": ["A Bader charge is not an oxidation state: in a salt it's usually smaller, and in an alloy it also counts how the atoms share the space.", "Our own script averages the atoms' charges, and gives any maximum of the density on a bond between two like atoms of a non-metal or metalloid to those atoms.", "Electrons between the atoms, as in an electride, count as an atom's unless the density has a maximum there.", "The values leave out spin–orbit coupling.", "The remaining notes are on the crystal's structure and ground state.", "r²SCAN puts grey tin, the reference for Sn, about 0.1 eV per atom too far below white tin, the metal (against the real difference in Mehl et al., arXiv:2010.07168). So a metal's formation energy can be about 0.1 eV too high for each Sn atom, as our fit to measured intermetallics also finds, with a wide scatter. That changes its energy above the hull only where elemental Sn is a competing phase."], "structure": {"cell": {"a": 4.582, "c": 4.904}, "sites": [["La", "1a", 0, 0, 0], ["Sn", "2e", 0, 0.5, 0.5], ["Ge", "1c", 0.5, 0.5, 0]], "relaxed_in": "r²SCAN", "starting_structure": "a calculated one from the Alexandria database"}, "values": {"mean_charges_e": {"La": 1.37, "Sn": -0.35, "Ge": -0.67}, "mean_basin_volumes_Å3": {"La": 22.2, "Sn": 27.6, "Ge": 25.6}}, "ground_state": {"method": "r²SCAN", "program": "our DFT code", "energy_above_hull_meV_per_atom": 80, "magnetic_order": "none"}, "run_times": {"this_property": ["Our DFT code, r²SCAN single point with Bader charges (4 atoms, 2,000 k-points): 21 s on 4 vCPUs (AMD EPYC)."]}}